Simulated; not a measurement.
{"formula": "Ba2AgGa", "space_group": "R3m", "property": "plasma frequency and Fermi velocity", "method": {"name": "r²SCAN+rVV10", "program": "The DFT code and BoltzTraP2 26.3.1", "known_error": "In our tests on 28 metals, its plasma frequencies missed the measured ones by 13% in the median and were mostly too high, most of all in the magnets Fe and FeSn, at 1.7 and 2.6 times the measured."}, "notes": ["BoltzTraP2 interpolated the bands from 396 irreducible k-points. The sums over the Fermi surface are at 300 K, without spin–orbit coupling. The plasma frequency is Drude's, unscreened. All electrons are taken to have one mean free path λ, which isn't calculated. Correlations that make electrons heavier are left out.", "These are the figures of the magnetic order that is given, and can change much with that order."], "caution": "The crystal's structure or ground state is in some doubt; see the notes after the results.", "values": {"plasma_frequency_eV": 2.33, "rms_fermi_velocity_1e5_m_per_s": 4.13, "resistivity_times_mean_free_path_1e-16_ohm_m2": 40.6, "lowest_plasma_frequency_eV": 2.05, "highest_plasma_frequency_eV": 2.46, "resistivity_times_mean_free_path_along_best_axis_1e-16_ohm_m2": 37.8, "resistivity_times_mean_free_path_along_worst_axis_1e-16_ohm_m2": 47.6, "spin_polarisation_of_current_percent": 25}, "structure": {"cell": {"a": 4.729, "c": 24.636}, "sites": [["Ba", "3a", 0, 0, 0], ["Ba", "3a", 0, 0, 0.1685], ["Ag", "3a", 0, 0, 0.4175], ["Ga", "3a", 0, 0, 0.7509]], "relaxed_in": "r²SCAN+rVV10", "starting_structure": "a calculated one from the Alexandria database"}, "ground_state": {"method": "r²SCAN+rVV10", "program": "dft", "energy_above_hull_meV_per_atom": 52, "magnetic_order": "ferromagnetic", "kind_of_order_is_decided_in_this_method": false}, "notes_on_the_results": {"notes": ["The plasma frequency is 2.46 eV in the ab plane and 2.05 along c, with a root mean square of 2.33.", "The resistivity times λ is 37.8 × 10⁻¹⁶ Ω m² in the ab plane and 47.6 along c, with a harmonic mean of 40.6.", "The mean plasma frequency is 1.85 eV for the majority spin and 1.43 eV for the minority spin, which add in squares. In these sums the two spins have 0.37 and 0.12 states per eV and atom, with root-mean-square velocities of 3.74 and 5.19 × 10⁵ m/s. With one relaxation time, the current's spin polarisation is 25%, in favour of the majority spin.", "The remaining notes are on the crystal's structure and ground state.", "The magnetic order is undecided, since no order with opposed spins was tried. DFT often gives a metal weak moments that the real one lacks, so this one's may not be real."]}, "run_times": {"this_property": ["r²SCAN+rVV10 single point with band energies, 5 runs (4 atoms, 1,372 k-points, spin-polarised): from 29 s (bands at 58 k-points) to 42 s (bands at 320 k-points) on 16 vCPUs (AMD EPYC), summing to 3.0 min.", "BoltzTraP2, band interpolation and Boltzmann transport, 3 runs (4 atoms, 7 bands): from 6 s (58 irreducible k-points) to 8 s (396 irreducible k-points) on 4 vCPUs (AMD EPYC), summing to 21 s.", "Together these used 50 vCPU-minutes."]}}